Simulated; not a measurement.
{"title": "The residual resistivity of MoSi2 (C11b) with vacancies on sites of Mo, 3.2 for each 100 of all its sites, which is 10% of its Mo sites", "composition, at.%": {"Mo": 31.1, "Si": 68.9}, "the perfect crystal": "MoSi2 (C11b), I4/mmm (139)", "series": ["The residual resistivity of MoSi2 (C11b) with vacancies on sites of Mo", "The residual resistivity of MoSi2 (C11b) with defects, about 3 for each 100 of all the crystal's sites", "The residual resistivity of silicides with vacancies on sites of the other element, about 3 for each 100 of all the crystal's sites"], "method": "The Kubo–Greenwood formula, summed by our own script on the levels and velocities of plane-wave PAW DFT in VASP 6.6.1, in r²SCAN, PBEsol and LDA, all on structures that PBEsol relaxed at 400 eV on 2×2×2 k-points. Each method has one self-consistent run on each cell, on 8 other inequivalent k-points, at 400 eV, with a Gaussian smearing of 0.1 eV and the PBE PAW datasets Si and Mo. The runs have no spin, and no moments were tried. A periodic cell conducts perfectly by itself, so each one's conductivity, as a mean over directions, was summed with an added scattering rate η of 0.1 to 0.5 eV (a Lorentzian's half width), and fitted to 1/(ρ + aη) + cη. The result is the cells' mean ρ, and the extrapolation is our own. The atoms are at rest, so it leaves out phonons, as well as grain boundaries, surfaces, spin–orbit coupling and localisation beyond the cell.", "structures found by": "Three supercells of different shapes each had 63 Mo and 126 Si sites. In each, 6 random Mo atoms were taken out. Each cell was shaken and relaxed on the learned potential PET-MAD, and PBEsol then relaxed its atoms and its cell. The disorder is frozen in, and wasn't annealed. We didn't calculate whether the crystal would hold so much, or would hold it in this form, so a real film may instead have other defects, clusters or a second phase.", "our tests": "We compared about 680 of our results with about 3 defects for each 100 sites, in PBEsol, with the dilute limit by another method and program, which they needn't match exactly. In hosts with ample carriers, about 530 defects with no spin gave a median of 0.99 times that limit, with four fifths between 0.78 and 1.22 times, and all between 0.3 and 2.5. Another 70 weak scatterers, whose limit is under 5 µΩ·cm, gave 0.8 to 2.3 times, and 34 that were run with spin 0.2 to 1.9. In semimetals and other hosts with few carriers, 46 gave 0.1 to 3.3 times. That leaves out the cases that we call unresolved and ten whose guests lay in another place, and no larger amount was compared. The functionals share these errors, so their spread is no bound on them.", "lab check": "This method narrowly passed its lab check on crystals. r²SCAN (or PBEsol, for three with moments) was off by a factor of 1.32 on average, where our limit for passing is 1.35, against the measured residual resistivities of 21 crystals with 2 to 26% of vacancies or solutes. It gave 0.6 to 1.3 times the measured value, but 3.5 times for one nitride whose perfect crystal is unstable. It put in the right order all ten pairs that differ only in amount, and whose measured values differ by over 20%. None had interstitials or exchanged atoms, and none was of NiAl, TiN, Ru, Mo, Rh or Ir.", "doubts": ["Some of these results are doubtful; see the notes after them."], "results": {"r²SCAN": {"the residual resistivity, in µΩ·cm": 710, "the same from each cell alone, µΩ·cm": [716, 1120, 295], "the same from η of 0.2 to 0.6 eV, µΩ·cm": 972, "the same for the perfect crystal, which should give zero, µΩ·cm": 3.7, "states at the Fermi level, per eV and atom": 0.076, "the perfect crystal's states there": 0.068}, "PBEsol": {"the residual resistivity, in µΩ·cm": 704, "the same from each cell alone, µΩ·cm": [714, 1130, 270], "the same from η of 0.2 to 0.6 eV, µΩ·cm": 914, "the same for the perfect crystal, which should give zero, µΩ·cm": 3.2, "states at the Fermi level, per eV and atom": 0.088, "the perfect crystal's states there": 0.081}, "LDA": {"the residual resistivity, in µΩ·cm": 686, "the same from each cell alone, µΩ·cm": [712, 1080, 266], "the same from η of 0.2 to 0.6 eV, µΩ·cm": 891, "the same for the perfect crystal, which should give zero, µΩ·cm": 3.1, "states at the Fermi level, per eV and atom": 0.089, "the perfect crystal's states there": 0.082}}, "the methods' range, as % of their mean": 3, "the resistivity over the number of defects for each 100 of all the sites, µΩ·cm": {"r²SCAN": 220, "PBEsol": 220, "LDA": 220}, "each element's rough share of the states at the Fermi level within the atoms' spheres, in r²SCAN, %": {"Mo": 74, "Si": 26}, "the relaxed cells, in PBEsol": {"density, g/cm³": 6.02, "the perfect crystal's density, g/cm³": 6.35, "swelling over the perfect crystal with as many sites, % by volume (unsure by 0.5 points or more)": -0.9, "the largest principal strain of any cell against the perfect crystal, at equal volumes, % (unsure by up to 2 points)": 0.5, "rms move of the atoms from their sites, Å": 0.06, "shortest and typical distance from an atom of the first element to the nearest of the second, Å": {"Mo–Mo": [3.13, 3.16], "Mo–Si": [2.54, 2.57], "Si–Si": [2.44, 2.58]}}, "the first cell": {"vectors, Å": [[-11.075, 4.772, 3.92], [6.327, 9.541, 7.838], [1.581, 7.949, -11.756]], "atoms, Å": [["Si", 1.6, 7.99, -9.11], ["Si", 1.64, 8.0, -6.58], ["Si", -1.58, 11.14, -9.11], ["Si", -1.59, 11.12, -6.53], ["Si", -1.65, 4.76, -1.27], ["Si", -1.62, 4.72, 1.28], ["Si", 0.02, 6.37, -5.22], ["Si", -0.02, 6.34, -2.61], ["Si", 1.65, 11.1, -9.09], ["Si", 1.66, 11.12, -6.56], ["Si", 1.56, 4.77, -1.3], ["Si", 1.59, 4.79, 1.31], ["Si", -6.41, 12.77, -5.18], ["Si", -6.4, 12.77, -2.66], ["Si", -6.32, 6.34, 2.61], ["Si", -6.34, 6.36, 5.21], ["Si", -4.76, 7.94, -1.27], ["Si", -4.76, 7.94, 1.3], ["Si", -3.22, 9.5, -5.18], ["Si", -3.23, 9.49, -2.66], ["Si", -3.16, 12.71, -5.22], ["Si", -3.16, 12.71, -2.62], ["Si", -3.16, 6.36, 2.63], ["Si", -3.15, 6.36, 5.21], ["Si", -1.57, 7.95, -1.3], ["Si", -1.57, 7.95, 1.3], ["Si", 0.0, 9.55, -5.21], ["Si", 0.0, 9.56, -2.63], ["Si", 0.02, 12.7, -5.22], ["Si", 0.0, 12.72, -2.63], ["Si", -0.01, 6.34, 2.62], ["Si", 1.59, 14.3, -6.54], ["Si", 1.57, 7.94, -1.29], ["Si", 1.59, 7.95, 1.3], ["Si", 3.15, 9.54, -5.19], ["Si", 3.16, 9.54, -2.63], ["Si", 3.28, 12.83, -5.19], ["Si", 3.23, 12.78, -2.66], ["Si", 3.23, 6.4, 2.65], ["Si", 3.27, 6.44, 5.14], ["Si", -7.9, 11.11, -1.3], ["Si", -7.92, 11.12, 1.29], ["Si", -6.4, 15.84, -5.19], ["Si", -6.39, 15.85, -2.65], ["Si", -6.34, 9.53, 2.62], ["Si", -6.35, 9.51, 5.22], ["Si", -4.77, 11.15, -1.3], ["Si", -4.75, 11.13, 1.29], ["Si", -3.16, 15.9, -5.22], ["Si", -3.17, 15.92, -2.61], ["Si", -3.16, 9.54, 2.63], ["Si", -3.17, 9.55, 5.22], ["Si", -1.6, 11.11, -1.3], ["Si", -1.58, 11.13, 1.29], ["Si", 0.01, 15.91, -5.21], ["Si", 0.01, 15.91, -2.63], ["Si", 0.02, 9.54, 2.62], ["Si", 0.05, 9.54, 5.23], ["Si", 1.6, 11.15, -1.31], ["Si", 1.59, 11.12, 1.3], ["Si", 3.21, 15.9, -5.2], ["Si", 3.21, 15.86, -2.65], ["Si", 3.21, 9.55, 2.63], ["Si", 3.35, 9.54, 5.16], ["Si", 4.75, 11.14, -1.3], ["Si", 4.75, 11.11, 1.28], ["Si", 6.21, 15.78, -5.09], ["Si", 6.31, 15.87, -2.62], ["Si", -6.33, 12.71, 2.63], ["Si", -6.32, 12.73, 5.2], ["Si", -4.74, 14.31, -1.3], ["Si", -4.73, 14.31, 1.3], ["Si", -4.81, 17.51, -1.28], ["Si", -4.8, 17.54, 1.26], ["Si", -4.8, 11.17, 6.57], ["Si", -4.78, 11.15, 9.1], ["Si", -3.15, 12.72, 2.63], ["Si", -3.16, 12.73, 5.22], ["Si", -1.58, 14.31, -1.29], ["Si", -1.57, 14.33, 1.3], ["Si", -1.6, 17.5, -1.31], ["Si", -1.59, 17.49, 1.3], ["Si", -1.58, 11.12, 6.55], ["Si", -1.59, 11.13, 9.13], ["Si", 0.01, 12.72, 2.62], ["Si", 0.0, 12.74, 5.22], ["Si", 1.58, 14.31, -1.3], ["Si", 1.6, 14.29, 1.31], ["Si", 1.61, 17.5, -1.31], ["Si", 1.57, 17.5, 1.26], ["Si", 1.62, 11.14, 6.55], ["Si", 1.63, 11.19, 9.1], ["Si", 3.23, 12.68, 2.65], ["Si", 3.28, 12.64, 5.15], ["Si", 4.75, 14.32, -1.27], ["Si", 4.74, 14.34, 1.3], ["Si", 4.75, 17.49, -1.3], ["Si", -1.57, 7.95, -6.53], ["Si", 4.63, 11.24, 6.65], ["Si", -1.63, 1.66, 1.29], ["Si", 6.26, 12.68, 2.66], ["Si", -0.05, 3.16, -2.65], ["Si", -4.81, 14.31, 6.56], ["Si", -5.01, 14.31, 9.1], ["Si", -3.17, 15.92, 2.62], ["Si", -3.17, 15.89, 5.23], ["Si", -3.22, 12.75, 10.44], ["Si", -7.91, 11.12, -6.53], ["Si", -1.58, 14.33, 6.53], ["Si", -7.94, 4.77, 1.3], ["Si", 0.06, 15.95, 2.67], ["Si", 0.07, 15.93, 5.19], ["Si", -4.77, 11.14, -9.13], ["Si", -4.78, 11.15, -6.53], ["Si", -4.63, 4.66, -1.27], ["Si", -4.7, 4.71, 1.26], ["Si", -3.23, 6.42, -5.19], ["Si", -3.23, 6.41, -2.65], ["Si", -3.16, 19.09, 2.62], ["Si", -9.51, 9.53, -2.6], ["Si", -9.55, 6.33, 2.61], ["Si", -9.52, 6.35, 5.19], ["Si", -7.93, 7.94, -1.29], ["Si", -7.93, 7.94, 1.29], ["Si", -6.28, 9.5, -5.18], ["Si", -6.28, 9.49, -2.65], ["Mo", 6.29, 9.54, 7.83], ["Mo", -1.58, 4.79, -3.93], ["Mo", 0.0, 6.36, -7.85], ["Mo", 0.0, 3.2, 0.01], ["Mo", 1.57, 4.77, -3.92], ["Mo", -6.35, 12.72, -7.83], ["Mo", -6.35, 6.36, 0.0], ["Mo", -3.16, 9.55, -7.83], ["Mo", -4.75, 4.77, 3.91], ["Mo", -3.17, 6.37, 0.01], ["Mo", -1.59, 7.95, -3.92], ["Mo", 0.01, 9.55, -7.83], ["Mo", -0.01, 12.72, -7.84], ["Mo", 0.0, 6.37, 0.01], ["Mo", 1.57, 7.95, -3.92], ["Mo", 3.18, 12.73, -7.83], ["Mo", -7.91, 11.13, 3.92], ["Mo", -7.92, 11.13, -3.91], ["Mo", -7.94, 7.94, 3.92], ["Mo", -6.33, 9.54, 0.0], ["Mo", -4.75, 11.13, -3.92], ["Mo", -4.75, 7.95, 3.91], ["Mo", -3.17, 9.53, 0.0], ["Mo", -1.59, 11.13, -3.92], ["Mo", -1.56, 7.96, 3.93], ["Mo", 0.0, 9.55, -0.01], ["Mo", 1.6, 11.13, -3.92], ["Mo", 1.6, 7.95, 3.91], ["Mo", 3.17, 9.54, 0.0], ["Mo", -6.33, 15.89, 0.01], ["Mo", -6.34, 12.73, 0.01], ["Mo", -4.75, 14.3, -3.92], ["Mo", -4.75, 17.48, -3.92], ["Mo", -4.75, 11.13, 3.92], ["Mo", -3.16, 12.72, 0.01], ["Mo", -1.58, 14.31, -3.92], ["Mo", -1.59, 17.49, -3.92], ["Mo", -1.56, 11.13, 3.92], ["Mo", 0.0, 12.72, 0.0], ["Mo", 1.6, 14.32, -3.92], ["Mo", 1.59, 17.5, -3.91], ["Mo", 1.6, 11.14, 3.92], ["Mo", 3.18, 12.72, 0.0], ["Mo", 4.74, 17.5, -3.9], ["Mo", -4.74, 17.49, 3.92], ["Mo", -4.76, 14.31, 3.92], ["Mo", -3.16, 15.89, 0.0], ["Mo", -3.19, 12.72, 7.83], ["Mo", -1.59, 14.32, 3.91], ["Mo", 0.01, 15.91, 0.0], ["Mo", -0.01, 12.72, 7.84], ["Mo", 1.59, 14.31, 3.92], ["Mo", 3.16, 15.9, 0.01], ["Mo", -3.17, 19.07, 0.0], ["Mo", -3.22, 15.89, 7.85], ["Mo", -1.58, 17.49, 3.93], ["Mo", -0.02, 19.08, 0.0]]}, "notes_on_the_results": {"doubts": ["In r²SCAN, PBEsol and LDA the cells differ so much that the value is over 15% unsure.", "In r²SCAN, PBEsol and LDA a higher range of η moves the value by over 20%.", "In r²SCAN, PBEsol and LDA the cells have so few levels near the Fermi level that the extrapolation is doubtful.", "Above about 300 µΩ·cm, localisation and the functionals' too small gaps matter, so the true value may be far higher.", "The perfect crystal has few or slow carriers, which so few k-points sample poorly, so with few or weak defects the value may be off severalfold."]}, "run_times": ["relaxations with the learned potential PET-MAD, and not DFT, 4 runs (183 to 189 atoms): 37 to 90 s each on 4 vCPUs (AMD EPYC).", "PBEsol relaxation, in VASP, 4 runs (183 to 189 atoms): 218 to 1,213 s each on 32 vCPUs (AMD EPYC, Intel Xeon).", "r²SCAN single point with optical matrix elements, in VASP, 6 runs (183 to 189 atoms): 730 to 1,299 s each on 32 vCPUs (AMD EPYC, Intel Xeon).", "PBEsol single point with optical matrix elements, in VASP, 6 runs (183 to 189 atoms): 649 to 1,504 s each on 32 vCPUs (AMD EPYC).", "LDA single point with optical matrix elements, in VASP, 6 runs (183 to 189 atoms): 639 to 1,136 s each on 32 vCPUs (AMD EPYC)."]}